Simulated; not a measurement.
{"formula": "HfCr2Al5", "space_group": "I4/mmm", "property": "magnetic ground state among collinear orders", "method": {"name": "r²SCAN", "program": "dft", "known_error": "On metals of V to Ni other than oxides and halides in our tests, it told rightly whether a magnet has a net moment or is an antiferromagnet in 82 of 96, made strong magnets' net moments 14% too large on average, and gave moments to 13 of 22 that have no magnetic order. Its competing phases and elements may have used any of our builds. Put on one zero, their energies agreed within 0.13 meV per atom in nine of ten, but about one magnetic run in fifty ended in another state."}, "notes": ["The moments are spins alone, and a site's is that within a sphere whose radius is about 0.4 of its atom's shortest bond.", "The values with spin–orbit coupling rest on a further run, with no atom moved and the spins started along c. All the others leave it out.", "r²SCAN puts the magnetic metals Cr, Fe and Co too low in energy beside many of their compounds, so one that has been made can seem unstable, most of all where that element is among its competing phases.", "Plain r²SCAN's moments in the antiferromagnetic metals that we tested were about right where the measured ones are large, but 1 to 2 μB too high where those are about 2 μB or less. Plain r²SCAN also gives moments, small or large, to many metals that have no magnetic order."], "caution": "Some of these results are doubtful; see the notes after them.", "values": {"magnetic_order": "antiferromagnetic", "kind_of_order_is_decided_in_this_method": true, "net_moment_μB_per_formula_unit": 0.0, "site_moments_μB": {"Cr": [3.01, -3.01]}, "with_spin_orbit": {"sizes_of_spin_moments_μB": {"Cr": 3.02}}, "without_it_on_the_same_k_points": {"sizes_of_spin_moments_μB": {"Cr": 3.02}}, "list_of_orders": [{"order": "the ground state's order (spins opposed in all of the Cr–Cr pairs at 2.84 Å and all at 7.66 Å)", "energy_meV_per_magnetic_atom": -88}, {"order": "spins opposed in none of the Cr–Cr pairs at 2.84 Å and all at 7.66 Å", "energy_meV_per_magnetic_atom": -34}, {"order": "spins opposed in all of the Cr–Cr pairs at 2.84 Å and none at 7.66 Å", "energy_meV_per_magnetic_atom": -25}, {"order": "parallel spins", "energy_meV_per_magnetic_atom": 0}]}, "structure": {"cell": {"a": 4.03, "c": 15.448}, "sites": [["Hf", "2a", 0, 0, 0], ["Cr", "4e", 0, 0, 0.2447], ["Al", "2b", 0, 0, 0.5], ["Al", "8g", 0, 0.5, 0.1355]], "relaxed_in": "r²SCAN", "starting_structure": "a calculated one from the Alexandria database"}, "ground_state": {"method": "r²SCAN", "program": "dft", "energy_above_hull_meV_per_atom": 55}, "notes_on_the_results": {"notes": ["By their coarse meshes of k-points, the list's energies can be several meV off.", "The crystal's relaxation began in space group C2/m with 8 atoms in the primitive cell, and ended within 0.03 Å of the higher symmetry of space group I4/mmm.", "Spins are opposed in all of the Cr–Cr pairs at 2.85 Å and in none at 4.03 Å. The spins form alternating (101) layers, 2.0 Å apart.", "This is the lowest state found from nine collinear starts. The list's distances and energies, per Cr, are from rougher runs with fewer k-points, on the structure relaxed from parallel spins. With the two compared states relaxed and with the full k-points, this state lies 123 meV per Cr below parallel spins. The list leaves out further states, from +17.5 up."]}}